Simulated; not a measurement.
{"formula": "CaNiSi2", "space_group": "R-3m", "property": "electric field gradients and quadrupole couplings", "method": {"name": "r²SCAN", "program": "our DFT code", "known_error": "In our tests on 74 crystals, 83 quadrupole couplings of various elements lay typically 10% from the measured ones, and within 25% four times in five, though small ones can be far off."}, "notes": ["The gradients are for atoms at rest. Vzz is the tensor's principal value of largest size. A coupling is the size of eQVzz/h, for the isotope's tabulated quadrupole moment Q (Stone, IAEA, INDC(NDS)-0833, 2021).", "The gradient at Ni is less sure than the known error says. In our repeats of gradients over 0.3 × 10²¹ V/m² that passed our other checks, our DFT code's and VASP's sizes differed by over a quarter at 17 of 48 sites of Ni and 12 of 44 of Ir, against 4% of all others."], "caution": "Some of these results are doubtful; see the notes after them.", "values": {"sites": {"Ca": {"Vzz_1e21_V_per_m2": 0.82, "asymmetry": 0.0, "Vzz_axis": "along c (towards a neighbouring Si)", "isotope": "43Ca", "quadrupole_coupling_size_MHz": 0.811, "highest_NQR_line_MHz": 0.174}, "Ni": {"Vzz_1e21_V_per_m2": -0.61, "asymmetry": 0.0, "isotope": "61Ni", "quadrupole_coupling_size_MHz": 2.41, "highest_NQR_line_MHz": 1.2}, "Si": {"Vzz_1e21_V_per_m2": 0.18, "asymmetry": 0.0}}}, "structure": {"cell": {"a": 3.862, "c": 16.15}, "sites": [["Ca", "3a", 0, 0, 0], ["Ni", "3b", 0, 0, 0.5], ["Si", "6c", 0, 0, 0.207]], "relaxed_in": "r²SCAN", "starting_structure": "a calculated one from the Alexandria database"}, "ground_state": {"method": "r²SCAN", "program": "our DFT code", "energy_above_hull_meV_per_atom": 12, "magnetic_order": "none"}, "notes_on_the_results": {"notes": ["At Ni and Si, a coarser mesh of k-points may change the gradient by up to a quarter, or by 0.04 × 10²¹ V/m² where it is small.", "The remaining notes are on the crystal's structure and ground state.", "The crystal lies 12 meV per atom above another structure of this formula, one built by analogy with a form of CaNiGe₂, in space group Cmcm."]}, "run_times": {"this_property": ["Our DFT code, r²SCAN single point with electric field gradients (4 atoms, 16,384 k-points): 17 s on 16 vCPUs (AMD EPYC).", "Our DFT code, r²SCAN single point with electric field gradients (4 atoms, 6,125 k-points): 22 s on 4 vCPUs (AMD EPYC).", "Together these used 6.0 vCPU-minutes."]}}